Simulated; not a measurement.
{"material": "amorphous SiO₂/largely crystalline HfO₂ with an oxide layer of 50% Pm and 50% Zr, at 3.6×10¹⁴ cations/cm²", "family": "thinner and thicker dipole layers between amorphous silica and largely crystalline hafnia", "design": {"dopant": "Pm", "codopant": "Zr", "share": 50, "cations": 4}, "added_cations_1e14_per_cm2": {"Pm": 1.81, "Zr": 1.81}, "method": "Learned potentials made this structure. NEP89 quenched the two films, and PET-MAD relaxed them, and then, with every mass set to 25 u, melted the middle of the stack at 5000 K, held it at 3200 K for 4.5 ps, cooled it to 1400 K in 9 ps and then to 100 K, and relaxed it. r²SCAN in our DFT code at 500 eV (PAW, Γ point, dipole correction) then relaxed it for up to 12 steps, towards 0.12 eV/Å. Atoms tagged 0 stayed where the potentials put them, and those tagged 2 moved as one body. The undoped stacks' and crystalline oxides' values were calculated beforehand in our DFT code, with the same PAW files. A threshold shift is the vacuum step of a blank, which is the same stack with a layer of HfO₂, less this stack's. The learned potential is poor for open 4f shells, so it melted La in place of Pm, and only the DFT relaxation tells the two apart. There Pm is trivalent, with its 4f electrons held in the core, so their levels are left out of the gap. The blank's layer has as many cations as this one. What HSE06 adds to the blank is taken from a blank with eight. No cell was tested for whether bonds still join the silica to the hafnia.", "check_against_measurements": "At this dose the method failed its check. With La, Al and Y, mean shifts from the blank were 0.165 V off, where predicting no shift gives 0.166, though the three came out in the measured order. From the stack with no layer, which wasn't the check's zero, they were 0.05 V off. The measured values were interpolated or scaled from other doses, and the other elements and quantities are unchecked at this one. No measured shift was compared for Pm. No measured shift was compared for Zr.", "limits": "There is no silicon channel, gate metal or fixed charge, and the layer was put at the interface by hand. The potentials have no explicit long-range electrostatics. PET-MAD's energies favour large dipoles more than r²SCAN's do, so it probably exaggerates differences between layers. The slab's free faces can set its gap. The melt's height is fixed by an assumed volume for each oxide, which the added thickness mostly repeats.", "note": "This is one small glass. Its step scatters from glass to glass by 0.6 to 1.2 V, depending on the layer, so only the mean of many is a prediction. A state's shares are as our DFT code divides it among the atoms, and another division would give other shares.", "caution": "Some of these results are doubtful; see the notes after them.", "zero_of_the_shifts": "The blank only adds HfO₂ to HfO₂, which should shift nothing, yet its vacuum step lies 0.21 ± 0.05 V from that of the stack with no layer, for an unknown cause. So the zero of these shifts is unsure by about that much, and those from the blank were mostly more negative than the measured ones.", "threshold_shift_of_all_cells_V": {"mean": -0.258, "standard_error": 0.069, "cells": 127, "mean_from_the_stack_with_no_layer": -0.045}, "r2SCAN": {"vacuum_step_hafnia_less_silica_eV": -1.61, "slab_gap_eV": 3.733, "highest_filled_state_shares": {"Si": 0.01, "O": 0.93, "Hf": 0.03, "Zr": 0.0, "Pm": 0.02}, "lowest_empty_state_shares": {"Si": 0.0, "O": 0.39, "Hf": 0.61, "Zr": 0.0, "Pm": 0.0}, "threshold_shift_V": 0.264, "largest_force_left_eV_per_angstrom": 0.095, "dopants": {"Pm": {"effective_coordination_number": 4.92, "oxygen_bond_angstrom": 2.332, "share_of_its_oxygens_on_Si": 0.25, "share_of_its_oxygens_on_Hf": 0.83}, "Zr": {"effective_coordination_number": 4.07, "oxygen_bond_angstrom": 2.007, "share_of_its_oxygens_on_Si": 0.5, "share_of_its_oxygens_on_Hf": 0.5}}, "Si_O_Si_bridges": 44, "oxygens_on_one_Si": 8, "O_O_bonds": 0}, "structure_from_the_learned_potentials": {"cell_angstrom": [10.5, 10.5, 28.0], "elements": "Si O Si O O Si Si O Si O O O O Si O Si O O O O Si O Si O O Si Si Si O O O O Si O O Si O O O Si O O O Si O Si O O O O O O O Si Si O O O O O O O Si Si Si O Si O O Si O O Hf Hf Hf Hf Hf O O O Hf Hf O Hf Hf O O O O O O Hf O O O O O O Hf Hf O Hf O O O O O O Hf O O O Hf O Hf O Hf Hf O O O O O Hf O Hf O O O O O Hf Hf O Hf Hf O O O O O O O O O O O Zr O O Pm O Zr O Pm", "tags": "11110010100100000000010111100001010100101010001010110011000111111111001122212222211122112112121211111212111212122212112122121212122112212111212211111111111", "positions_angstrom": [[7.194, 4.812, 9.185], [5.712, 2.193, 11.97], [1.568, 1.609, 11.358], [0.99, 8.866, 12.954], [0.617, 8.298, 5.811], [5.634, 7.336, 8.492], [5.004, 3.167, 10.88], [6.863, 6.361, 8.942], [10.126, 8.898, 11.982], [8.092, 10.269, 7.888], [0.619, 5.64, 5.947], [4.846, 7.775, 9.819], [3.835, 1.949, 5.321], [0.667, 4.243, 6.777], [4.625, 6.351, 7.666], [8.202, 0.136, 6.293], [4.425, 3.103, 7.563], [7.179, 9.641, 5.481], [0.771, 4.534, 8.376], [8.822, 2.155, 8.522], [4.677, 1.736, 8.401], [6.065, 3.982, 9.968], [8.435, 2.931, 7.155], [2.674, 9.303, 9.602], [6.758, 4.108, 13.809], [2.558, 4.634, 11.515], [2.546, 9.553, 12.896], [1.352, 7.004, 6.407], [7.817, 1.752, 6.17], [5.42, 7.312, 5.32], [9.778, 3.491, 6.455], [0.133, 9.202, 10.469], [3.579, 0.453, 5.964], [8.482, 2.253, 13.129], [2.006, 3.444, 6.344], [3.979, 8.949, 10.506], [9.753, 10.49, 5.813], [1.272, 7.04, 8.041], [3.424, 8.533, 11.979], [5.799, 8.831, 5.886], [5.048, 10.148, 10.66], [2.869, 7.014, 5.859], [2.529, 0.5, 12.088], [7.788, 0.97, 8.936], [6.238, 1.427, 8.725], [0.658, 9.84, 6.309], [8.382, 5.05, 10.285], [2.009, 0.063, 5.754], [0.122, 6.138, 10.381], [0.725, 9.852, 7.918], [7.935, 0.492, 10.448], [9.189, 10.112, 12.63], [3.978, 0.544, 7.542], [3.627, 3.347, 6.167], [9.327, 5.891, 11.314], [1.214, 1.007, 9.895], [5.976, 8.555, 7.479], [4.214, 4.76, 5.568], [7.401, 4.099, 7.678], [1.853, 5.336, 12.769], [9.31, 7.448, 12.017], [4.121, 2.2, 9.876], [8.346, 3.85, 13.628], [1.2, 5.854, 9.211], [9.641, 1.092, 13.265], [1.929, 3.155, 11.212], [1.189, 9.943, 9.453], [9.201, 4.94, 12.665], [4.566, 9.791, 5.403], [4.319, 6.324, 6.063], [0.331, 1.649, 12.384], [2.512, 5.513, 10.106], [6.859, 4.378, 21.149], [9.447, 2.625, 22.247], [4.196, 9.627, 22.24], [0.068, 2.709, 18.48], [9.449, 9.625, 22.245], [8.3, 0.878, 22.673], [5.45, 6.126, 20.664], [2.728, 6.127, 20.86], [1.613, 4.378, 21.151], [5.654, 6.111, 18.556], [1.43, 4.314, 19.035], [5.292, 10.234, 15.13], [9.446, 6.124, 22.246], [5.49, 4.381, 22.623], [10.044, 0.923, 14.826], [9.499, 6.235, 16.678], [0.24, 7.88, 22.613], [4.285, 7.6, 18.198], [1.182, 9.464, 16.898], [1.613, 7.878, 21.143], [6.055, 9.789, 13.396], [8.298, 4.378, 22.675], [4.138, 4.249, 11.726], [0.239, 4.373, 22.621], [4.33, 1.524, 14.963], [0.994, 0.899, 18.93], [2.759, 4.18, 17.278], [2.622, 8.028, 17.066], [3.922, 9.842, 16.966], [6.862, 7.873, 21.145], [3.789, 4.304, 15.541], [2.726, 2.63, 20.863], [6.117, 0.864, 18.847], [8.842, 8.976, 15.651], [6.954, 6.14, 16.996], [0.201, 2.62, 20.665], [5.43, 2.766, 18.499], [7.98, 6.124, 20.853], [8.825, 10.109, 17.968], [5.447, 2.636, 20.664], [6.863, 0.878, 21.145], [2.726, 9.628, 20.852], [0.104, 9.524, 18.599], [5.489, 0.879, 22.612], [8.549, 0.461, 16.156], [5.407, 9.469, 18.39], [8.3, 7.871, 22.673], [6.829, 1.053, 15.39], [7.975, 2.63, 20.858], [3.049, 7.882, 22.67], [9.441, 4.475, 18.556], [4.196, 2.629, 22.25], [1.488, 7.873, 18.967], [1.61, 0.878, 21.146], [9.006, 4.085, 15.094], [3.049, 0.876, 22.671], [9.469, 7.762, 18.695], [0.198, 9.629, 20.659], [5.49, 7.878, 22.616], [8.163, 7.907, 17.132], [8.233, 4.415, 16.933], [3.049, 4.381, 22.68], [4.198, 6.128, 22.249], [0.175, 6.116, 18.459], [5.449, 9.624, 20.657], [6.721, 7.939, 18.994], [6.754, 4.356, 19.05], [3.709, 2.312, 17.629], [0.205, 6.123, 20.666], [1.709, 6.016, 17.078], [0.24, 0.873, 22.619], [7.972, 9.625, 20.863], [8.975, 2.287, 17.291], [1.195, 2.939, 16.815], [2.532, 7.48, 15.216], [6.446, 0.372, 11.796], [6.35, 3.384, 16.725], [6.418, 9.208, 16.683], [0.867, 6.329, 14.533], [3.193, 9.863, 14.324], [5.352, 3.226, 14.988], [4.268, 4.662, 18.505], [2.23, 0.929, 16.043]]}, "structure_after_r2SCAN": {"cell_angstrom": [10.5, 10.5, 28.0], "elements": "Si O Si O O Si Si O Si O O O O Si O Si O O O O Si O Si O O Si Si Si O O O O Si O O Si O O O Si O O O Si O Si O O O O O O O Si Si O O O O O O O Si Si Si O Si O O Si O O Hf Hf Hf Hf Hf O O O Hf Hf O Hf Hf O O O O O O Hf O O O O O O Hf Hf O Hf O O O O O O Hf O O O Hf O Hf O Hf Hf O O O O O Hf O Hf O O O O O Hf Hf O Hf Hf O O O O O O O O O O O Zr O O Pm O Zr O Pm", "tags": "11110010100100000000010111100001010100101010001010110011000111111111001122212222211122112112121211111212111212122212112122121212122112212111212211111111111", "positions_angstrom": [[7.237, 4.818, 9.169], [5.608, 2.2, 12.107], [1.611, 1.617, 11.225], [0.963, 8.774, 12.898], [0.617, 8.298, 5.811], [5.634, 7.336, 8.492], [5.06, 3.186, 10.904], [6.863, 6.361, 8.942], [10.122, 8.887, 11.888], [8.092, 10.269, 7.888], [0.619, 5.64, 5.947], [4.907, 7.794, 9.835], [3.835, 1.949, 5.321], [0.667, 4.243, 6.777], [4.625, 6.351, 7.666], [8.202, 0.136, 6.293], [4.425, 3.103, 7.563], [7.179, 9.641, 5.481], [0.771, 4.534, 8.376], [8.822, 2.155, 8.522], [4.677, 1.736, 8.401], [6.219, 3.933, 10.056], [8.435, 2.931, 7.155], [2.736, 9.265, 9.486], [6.892, 4.225, 13.46], [2.637, 4.645, 11.453], [2.503, 9.5, 12.806], [1.352, 7.004, 6.407], [7.817, 1.752, 6.17], [5.42, 7.312, 5.32], [9.778, 3.491, 6.455], [0.222, 9.271, 10.438], [3.579, 0.453, 5.964], [8.454, 2.254, 12.782], [2.006, 3.444, 6.344], [4.008, 8.976, 10.45], [9.753, 10.49, 5.813], [1.272, 7.04, 8.041], [3.382, 8.516, 11.873], [5.799, 8.831, 5.886], [5.01, 10.234, 10.591], [2.869, 7.014, 5.859], [2.43, 0.458, 12.04], [7.788, 0.97, 8.936], [6.238, 1.427, 8.725], [0.658, 9.84, 6.309], [8.53, 5.08, 10.119], [2.009, 0.063, 5.754], [0.255, 6.21, 10.358], [0.725, 9.852, 7.918], [7.905, 0.467, 10.436], [9.162, 10.083, 12.481], [3.978, 0.544, 7.542], [3.627, 3.347, 6.167], [9.416, 5.921, 11.186], [1.41, 1.044, 9.727], [5.976, 8.555, 7.479], [4.214, 4.76, 5.568], [7.401, 4.099, 7.678], [1.88, 5.364, 12.645], [9.292, 7.46, 11.871], [4.183, 2.24, 9.89], [8.439, 3.832, 13.329], [1.275, 5.846, 9.176], [9.615, 1.106, 12.978], [2.052, 3.141, 11.216], [1.28, 9.959, 9.4], [9.36, 4.939, 12.49], [4.566, 9.791, 5.403], [4.319, 6.324, 6.063], [0.218, 1.661, 11.999], [2.61, 5.465, 10.014], [7.078, 4.239, 20.658], [9.665, 2.486, 21.756], [4.415, 9.488, 21.749], [0.212, 2.571, 18.004], [9.667, 9.485, 21.754], [8.518, 0.739, 22.182], [5.669, 5.986, 20.173], [2.947, 5.988, 20.369], [1.831, 4.239, 20.66], [5.832, 5.977, 18.074], [1.614, 4.193, 18.555], [5.356, 10.091, 14.82], [9.664, 5.984, 21.756], [5.709, 4.241, 22.133], [10.064, 0.93, 14.516], [9.692, 6.126, 16.203], [0.458, 7.741, 22.122], [4.513, 7.465, 17.735], [1.356, 9.295, 16.432], [1.831, 7.739, 20.652], [5.951, 9.478, 13.075], [8.517, 4.239, 22.184], [4.222, 4.313, 11.718], [0.458, 4.234, 22.13], [4.463, 1.394, 14.756], [1.202, 0.755, 18.387], [2.902, 4.058, 16.787], [2.843, 7.909, 16.634], [4.097, 9.739, 16.684], [7.08, 7.734, 20.654], [3.913, 4.134, 15.064], [2.944, 2.491, 20.372], [6.323, 0.747, 18.363], [9.039, 8.837, 15.215], [7.122, 6.012, 16.527], [0.42, 2.481, 20.174], [5.588, 2.628, 17.982], [8.199, 5.984, 20.362], [8.989, 9.913, 17.544], [5.666, 2.497, 20.173], [7.082, 0.738, 20.654], [2.944, 9.489, 20.361], [0.286, 9.369, 18.119], [5.707, 0.74, 22.121], [8.596, 0.306, 15.759], [5.629, 9.336, 17.988], [8.518, 7.731, 22.182], [6.978, 0.846, 14.725], [8.194, 2.49, 20.368], [3.268, 7.742, 22.179], [9.618, 4.341, 18.09], [4.415, 2.49, 21.759], [1.694, 7.724, 18.504], [1.829, 0.738, 20.655], [9.119, 3.871, 14.786], [3.268, 0.737, 22.18], [9.673, 7.604, 18.249], [0.417, 9.49, 20.169], [5.709, 7.739, 22.125], [8.37, 7.758, 16.685], [8.306, 4.237, 16.549], [3.267, 4.242, 22.19], [4.416, 5.989, 21.758], [0.357, 5.963, 17.982], [5.667, 9.484, 20.166], [6.942, 7.789, 18.523], [6.953, 4.201, 18.533], [3.787, 2.188, 17.31], [0.424, 5.984, 20.175], [1.866, 5.893, 16.58], [0.458, 0.734, 22.128], [8.191, 9.486, 20.372], [9.046, 2.097, 16.957], [1.33, 2.805, 16.355], [2.814, 7.363, 14.811], [6.433, 0.351, 11.784], [6.454, 3.187, 16.192], [6.642, 9.182, 16.268], [0.927, 6.458, 14.278], [3.191, 9.828, 14.2], [5.427, 3.118, 14.377], [4.457, 4.545, 17.964], [2.45, 0.812, 15.912]]}, "notes_on_the_results": {"known_limit": "Where our DFT code holds a lanthanide's 4f shell in the core, it uses pslibrary's PAW files with an added f projector. That projector was set by agreement with VASP, so a repeat in VASP isn't wholly independent. "}, "run_times": ["melt and quench of 2 cells with the learned potential PET-MAD, 64 runs (155 atoms): 2,363 to 4,359 s each on 4 vCPUs (AMD EPYC, Intel Xeon).", "r²SCAN relaxation in our DFT code, 127 runs (155 atoms): 109 to 729 s each on 16 vCPUs (AMD EPYC, Intel Xeon).", "HSE06 single point in our DFT code, 4 runs (155 atoms): 402 to 594 s each on 16 vCPUs (AMD EPYC)."]}